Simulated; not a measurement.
{"formula": "NaBiTe2", "space_group": "R-3m", "property": "orbital make-up of the electronic states", "method": {"name": "r²SCAN+rVV10, with Löwdin's projections of the states", "program": "our DFT code", "known_error": "In our tests on 61 crystals, our DFT code and VASP agreed within 0.05 eV on a centre and 1 point on a share nine times in ten, but another choice of orbitals often changes a share by 10 to 60% of itself, and typically moves a centre by 0.1 eV, or by 0.3 for an early metal's d and 0.7 for a metal's p."}, "notes": ["Our DFT code projects the states on free atoms' orbitals, made orthogonal by Löwdin's method, and our own script averages over energy, so counts and shares are approximate.", "A shell's centre is the mean energy of the middle 80% of its filled states, over all its element's atoms, and its marks are the means around their 10% and 90% points. Its count includes its share of the bonds, so a formally empty shell has one too.", "Energies are from the valence-band top, and states are counted down to −17 eV. A shell may have gaps between its marks, so its centre is a mean and needn't be a level. Weight in a distant band can pull a mark far out, and the centre too.", "The shares of the highest filled and the lowest empty state are means over any states that are degenerate with them. Those within 0.3 eV can differ, since a flatter band nearby can outweigh that state.", "The rest of the states lies in shells that aren't named, such as most elements' outer s, or in no orbital, as between the atoms. Most metals' empty p shells aren't projected on, so their neighbours' counts and shares take in part of that weight.", "These states are calculated without spin–orbit coupling, which would split Bi 6p and Te 5p, and could mix or swap the make-up of the band edges.", "The remaining notes are on the crystal's structure and ground state.", "Without spin–orbit coupling, the gap in r²SCAN+rVV10 of a compound of Pb, Bi or Po can be far wider than the real one, as it is in PbTe and Bi₂Te₃.", "With spin–orbit coupling a gap in r²SCAN+rVV10 is usually too narrow, so it needn't be nearer the real one than the gap without."], "values": {"filled_shells": {"Bi 6s": {"electrons_per_atom": 2.0, "centre_eV": -10.3, "lower_mark_eV": -12.3, "upper_mark_eV": -3.9}, "Bi 6p": {"electrons_per_atom": 2.5, "centre_eV": null, "lower_mark_eV": null, "upper_mark_eV": -1.6}, "Te 5s": {"electrons_per_atom": 1.8, "centre_eV": -10.13, "lower_mark_eV": -11.7, "upper_mark_eV": -7.9}, "Te 5p": {"electrons_per_atom": 4.7, "centre_eV": -1.6, "lower_mark_eV": -3.6, "upper_mark_eV": -0.4}}, "shares_within_0.3_eV_of_the_valence_band_top_percent": {"Te 5p": 89, "Bi 6s": 9, "Bi 6p": 1, "the rest": 2}, "shares_within_0.3_eV_of_the_conduction_band_bottom_percent": {"Bi 6p": 60, "Te 5p": 15, "Te 5s": 15, "the rest": 9}, "shares_of_the_highest_filled_state_percent": {"Te 5p": 90, "Bi 6s": 9, "the rest": 1}, "shares_of_the_lowest_empty_state_percent": {"Bi 6p": 65, "Te 5s": 21, "Te 5p": 4, "the rest": 9}}, "structure": {"cell": {"a": 4.455, "c": 22.524}, "sites": [["Na", "3a", 0, 0, 0], ["Bi", "3b", 0, 0, 0.5], ["Te", "6c", 0, 0, 0.2468]], "relaxed_in": "r²SCAN+rVV10", "starting_structure": "a calculated one from the Materials Project"}, "ground_state": {"method": "r²SCAN+rVV10", "program": "our DFT code", "energy_above_hull_meV_per_atom": 0, "magnetic_order": "none"}, "notes_on_the_results": {"notes": ["Part of Bi 6p lies far down, among the s bands, which pull its lower mark down to −8.6 eV, and can pull its centre too, which comes out at −3.26 eV, so neither is given as a value."]}, "run_times": {"this_property": ["Our DFT code, r²SCAN+rVV10 single point with density of states (4 atoms, 7×7×7 k-mesh, 15×15×15 k-mesh for the density of states): 6 s on 16 vCPUs (AMD EPYC)."]}}